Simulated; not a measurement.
{"formula": "TbB2C2", "space_group": "P4/mbm", "property": "Bader charges", "method": {"name": "r²SCAN, with Bader's analysis of the density", "program": "our DFT code", "known_error": "In our tests on ten compounds of lanthanides with 4f in the core, our DFT code's charge on the lanthanide was 0.03 to 0.08 e higher than VASP's, and no other element's differed by more."}, "notes": ["A Bader charge is not an oxidation state: in a salt it's usually smaller, and in an alloy it also counts how the atoms share the space.", "Our own script averages the atoms' charges, and gives any maximum of the density on a bond between two like atoms of a non-metal or metalloid to those atoms.", "Electrons between the atoms, as in an electride, count as an atom's unless the density has a maximum there.", "The remaining notes are on the crystal's structure and ground state.", "Tb is calculated as trivalent, with its 4f electrons held in the core, so their moment and levels are left out. Its PAW file is pslibrary's, regenerated with an added f projector that was set by agreement with VASP."], "structure": {"cell": {"a": 5.339, "c": 3.598}, "sites": [["Tb", "2a", 0, 0, 0], ["B", "4h", 0.1366, 0.6366, 0.5], ["C", "4h", 0.3381, 0.8381, 0.5]], "relaxed_in": "r²SCAN", "starting_structure": "a measured one from the Crystallography Open Database"}, "values": {"mean_charges_e": {"Tb": 1.77, "B": 1.73, "C": -2.62}, "mean_basin_volumes_Å3": {"Tb": 14.9, "B": 3.6, "C": 14.6}}, "ground_state": {"method": "r²SCAN", "program": "our DFT code", "energy_above_hull_meV_per_atom": 0, "magnetic_order_without_4f_moments": "none"}, "run_times": {"this_property": ["Our DFT code, r²SCAN single point with Bader charges (10 atoms, 882 k-points): 25 s on 4 vCPUs (AMD EPYC)."]}}